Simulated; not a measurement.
{"formula": "ZrCuGa", "space_group": "Imm2", "property": "relaxed structure and formation energy", "method": {"name": "r²SCAN", "program": "dft", "known_error": "On alloys and other crystals with few anions or none in our tests, it missed measured formation enthalpies by 0.05 eV per atom and volumes by 1.5% on average. Its competing phases and elements may have used any of our builds. Put on one zero, their energies agreed within 0.13 meV per atom in nine of ten, but about one magnetic run in fifty ended in another state."}, "notes": ["A learned potential took the relaxation's first steps, and DFT finished it. No distortion of lower symmetry was looked for, except any that an order of spins or orbitals brings, so the crystal may be unstable against one.", "The hull is built from a list of measured and predicted phases of these elements, in the same method. Most of those were relaxed by a learned potential and then loosely by DFT, which in a few left the potential's cell as it was.", "In our tests the cohesive energies of 22 transition metals missed by 0.4 eV per atom on average, and a compound carries its elements' errors in proportion.", "The states at the Fermi level are averaged over about 0.1 eV.", "A label such as Zr1 counts that element's sites, in the structure's order.", "The formation energy is relative to ω-Zr (lower in r²SCAN than its usual form), fcc Cu and α-Ga."], "structure": {"cell": {"a": 4.172, "b": 6.492, "c": 7.252}, "sites": [["Zr", "2a", 0, 0, 0], ["Zr", "2b", 0, 0.5, 0.0459], ["Cu", "4d", 0, 0.21, 0.355], ["Ga", "4d", 0, 0.2717, 0.6867]], "relaxed_in": "r²SCAN", "before_relaxation": {"source": "a calculated one from the Alexandria database", "space_group": "Imm2", "cell": {"a": 4.219, "b": 6.501, "c": 7.326}, "sites": [["Zr", "2a", 0, 0, 0], ["Zr", "2b", 0, 0.5, 0.0445], ["Cu", "4d", 0, 0.2116, 0.3544], ["Ga", "4d", 0, 0.271, 0.6863]]}}, "values": {"formation_energy_eV_per_atom": -0.505, "energy_above_hull_meV_per_atom": 7, "cohesive_energy_eV_per_atom": 4.65, "band_gap_eV": 0.0, "states_at_fermi_level_per_eV_per_atom": 0.54, "unenhanced_sommerfeld_coefficient_mJ_per_K2_per_mol_of_atoms": 1.28, "density_g_per_cm3": 7.59, "volume_Å3_per_atom": 16.37, "magnetic_order": "none", "dimensions_of_bonding": 3, "is_polar": true, "nearest_neighbours_Å": {"Cu–Ga": 2.42, "Zr–Cu": 2.85, "Zr–Ga": 2.88}, "neighbours": {"Zr1": "6 Ga (2 at 2.88 and 4 at 2.90 Å), 6 Cu (2 at 2.91 and 4 at 3.00 Å) and 2 Zr at 3.26 Å", "Zr2": "6 Cu (4 at 2.85 and 2 at 2.93 Å), 6 Ga (4 at 2.92 and 2 at 3.00 Å) and 2 Zr at 3.26 Å", "Cu": "3 Ga (2 at 2.42 and 1 at 2.44 Å), 1 Cu at 2.73 Å and 6 Zr at 2.85 to 3.00 Å", "Ga": "3 Cu (2 at 2.42 and 1 at 2.44 Å), 6 Zr at 2.88 to 3.00 Å and 1 Ga at 2.96 Å"}, "lowest_mixture_of_other_formulas": [{"formula": "Zr2CuGa2", "space_group": "C2/m", "share_of_atoms": 0.653, "formation_energy_eV_per_atom": -0.59, "structure_is_from": "Alexandria"}, {"formula": "Zr6Cu16Ga7", "space_group": "Fm-3m", "share_of_atoms": 0.299, "formation_energy_eV_per_atom": -0.352, "structure_is_by_analogy": true}, {"formula": "Zr14Cu51", "space_group": "P-6", "share_of_atoms": 0.048, "formation_energy_eV_per_atom": -0.176, "structure_is_from": "the Materials Project"}], "energy_above_that_mixture_meV_per_atom": -6}, "notes_on_the_results": {"notes": ["The crystal lies 7 meV per atom above another structure of this formula, one built by analogy with a form of ZrAuGa, in space group P-6m2. That structure has a formation energy of −0.512 eV per atom and 16.5 Å³ per atom, and is listed with 6 atoms in its primitive cell. On its own mesh of k-points, that structure's gap is zero in r²SCAN.", "Another structure of this formula, one from the Materials Project in space group P6_3/mmc, lies 18 meV per atom above the crystal.", "The relaxed crystal is itself among the listed phases, one from Alexandria.", "No lower state came from starting with parallel or opposed spins. The first, coarse run had moments, which died in the relaxation."]}, "run_times": {"relaxation_and_ground_state": ["The learned potential PET-MAD, first guess at the structure, which DFT may not use (6 atoms): 10 s on 4 vCPUs (AMD EPYC).", "r²SCAN single point, 9 runs: from 7 s (6 atoms, 360 k-points, light settings) to 29 s (12 atoms, 180 k-points, spin-polarised, light settings) on 4 vCPUs, summing to 2.6 min.", "r²SCAN single point, 2 runs (12 atoms, 180 k-points, spin-polarised, light settings): 16 to 21 s each on 16 vCPUs.", "r²SCAN relaxation, 3 runs (6 atoms): from 16 s (1,008 k-points, 5 steps) to 19 s (384 k-points, spin-polarised, 6 steps) on 16 vCPUs (AMD EPYC), summing to 53 s.", "r²SCAN single point with band energies (6 atoms, 500 k-points, bands at 356 k-points): 32 s on 16 vCPUs (Intel Xeon).", "Together these used 44 vCPU-minutes."]}}